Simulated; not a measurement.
{"step": "cyclo[CH(SiH3)CHCHCHCH]* → cyclo[CH(SiH2)CHCHCHCH]* + H*", "face": "ZrSi₂(021)", "about": "Part of a network of reactions for the thermal atomic layer deposition of ZrSi2 on itself. The slab was cut from the crystal at rev-vdW-DF2's lattice (a = 3.698, b = 14.789, c = 3.674 Å), and is 8.9 Å thick, with its lowest 56% of atoms held and Si outermost. In rev-vdW-DF2 it had the lowest surface energy, by only 2.8%, of 36 endings of 9 low-index faces that aren't polar, each in its smallest cell, at chemical potentials midway between those of the film's equilibria with its two neighbouring solids. In rev-vdW-DF2's tests of this slab with Cl, CO and an adatom, a finer k-mesh than the energies' moved an energy of adsorption by up to 0.02 eV (1.3%), a wider cell (where the site was the same) by 0.03 eV (2.3%), and more held layers by 0.10 eV (7.1%), where the percentages are of those energies' mean size. By rev-vdW-DF2's static energies this ending would take up more Si even at the film's Si-poor limit, so a lone fragment here binds to a face that would probably be partly covered.", "method": "Plane-wave PAW DFT in our DFT code. rev-vdW-DF2 made the structures and vibrations, from starts that learned potentials proposed, and r²SCAN+rVV10, optB88-vdW and RPBE are single points on those structures. optB88-vdW is close kin to rev-vdW-DF2, so their agreement shows little, and RPBE has no dispersion, so it binds large fragments too weakly. A star marks what is adsorbed. Each fragment is alone in its cell on a clean face, where a film that grows is crowded and rough. Energies are electronic, with no zero-point energy unless they say so. The slab is Zr18Si36, with its lowest 30 atoms held, in a cell of 0.92 nm² by 27.5 Å, with a dipole correction. Its k-mesh is 2×2 shifted for structures and 3×3 for energies, which are extrapolated from a Gaussian smearing of 0.2 eV. Each energy had a search for lower electronic states. rev-vdW-DF2's also tested for a magnet, and the other methods have spin only where it found one. Wavenumbers are with the slab held still, so by the reduced mass the stretch of a bond to one of its atoms is too low, by up to about half where that atom is much the lighter. Reactants and products are each at their lowest found, and apart, from runs that aren't among those timed here. For a metal complex that any cycle doses, a whole silane, H2, O2, O3 and N2O, that is only among the forms in which it lands from the gas. Free molecules and solids were relaxed in rev-vdW-DF2 too, in cells and meshes of their own, and each method has one cutoff for them and the slab. Atoms count as bonded within 1.22 times the sum of their covalent radii plus 0.1 Å, and hollows of different stacking aren't told apart.", "search": "The learned potential PET-MAD began 18 scans and 40 guesses with the bonds half made, and refined the lowest, which it also tried at 24 other places. Another learned potential climbed from 32 copies of the lowest tops. DFT tried 3 of the lowest paths, and a lower one may exist. Moves between sites and conformers are taken to be faster than the step. One calculator jumped between all these structures, which is the likely cause of any warning on its trajectory's energy.", "known_errors": ["Against 15 barriers of small molecules on Ru, Rh, Ir and NiAl, derived from measurements (three are those of functionals that match molecular beams, one of them RPBE), the mean absolute error was 0.41 eV (46% of the mean size) in rev-vdW-DF2, 0.50 (55%) in r²SCAN+rVV10, 0.35 (39%) in optB88-vdW and 0.16 (18%) in RPBE. On average rev-vdW-DF2 put the 7 from the gas 0.56 eV (77%) too low, the 5 splittings on the surface 0.29 eV (31%) too low and the 3 recombinations 0.28 eV (22%) too high. In rev-vdW-DF2, 29 differences between them of over 0.2 eV (0.87 on average) were 58% off, and 86% had the right sign. So rev-vdW-DF2 missed our pass mark (0.2 eV and 25%, with differences under 50% off and 85% right in sign). RPBE met it. Trends between faces are barely tested. No measured case had a halogen, a precursor or a large ligand, or was on Mo or a silicide.", "A random 162 steps were searched again on PET-MAD alone, about three times as hard and from another seed. In rev-vdW-DF2 its top was over 0.1 eV lower (about 14% of a typical barrier) in 24, and that much higher in 11. Only 10 of the lower ones were converged saddles that lead to the products, and those were at most 0.5 eV lower.", "As a test of the program alone, VASP made r²SCAN+rVV10 single points on the same structures for 1099 steps of smaller fragments without spin. Its barriers differed from our DFT code's by a mean 0.004 eV (0.6% of their mean size), and by at most 0.03."], "outcome": "The top is a saddle that was converged on DFT's forces, with a negative curvature along its mode. DFT relaxations from its two sides gave the structures before and after it. Those could stop at 0.05 eV/Å, so either may be a shelf and no true minimum.", "top_above_the_free_molecule_eV": {"rev-vdW-DF2": -0.83, "r²SCAN+rVV10": -0.92, "optB88-vdW": -0.74, "RPBE": 0.68, "range": "1.60 eV, 202% of their mean size (0.18 eV without RPBE)", "signs": "differ, but only by RPBE's"}, "in_rev-vdW-DF2": {"apart": {"cyclo[CH(SiH3)CHCHCHCH]*": "C to 1 Si (×2)", "H*": "H to 1 Si and 1 Zr", "cyclo[CH(SiH2)CHCHCHCH]*": "Si to 1 Si and 1 Zr; H to 1 Zr (×2); C to 1 Si; C to 1 Si and 1 Zr"}, "along_the_path": {"before": {"eV_against_the_top_on_the_structures_mesh": -0.17, "parting_Si1–H2_Å": 1.53, "bonded": "Si to 1 Zr; H to 1 Zr; C to 1 Si (×2)"}, "top": {"eV_against_the_top_on_the_structures_mesh": 0.0, "parting_Si1–H2_Å": 1.9, "bonded": "Si to 1 Zr; H to 1 Si and 1 Zr; C to 1 Zr; C to 1 Si (×2)"}, "after": {"eV_against_the_top_on_the_structures_mesh": -0.02, "parting_Si1–H2_Å": 2.29, "bonded": "Si to 1 Si and 1 Zr; H to 1 Si and 2 Zr; C to 1 Zr; C to 1 Si (×2)"}}, "at_the_top": {"bonds_to_the_slab_Å": {"Si1–Zr(s)": [2.84], "H2–Si(s)": [1.75], "H2–Zr(s)": [2.06], "C9–Zr(s)": [2.86], "C11–Si(s)": [1.92], "C13–Si(s)": [2.05]}, "own_bonds_Å": {"Si1–H2": 1.9, "Si1–H3": 1.51, "Si1–H4": 1.51, "Si1–C5": 1.91, "C5–C7": 1.49, "C7–C9": 1.36, "C9–C11": 1.5, "C5–C13": 1.55, "C11–C13": 1.57}, "bader_charge_e": -1.74, "bader_charges_e": {"Si1": 1.86, "C5": -0.59, "C7": -0.06, "C9": -0.16, "C11": -0.59, "C13": -0.49}, "work_function_eV": {"clean": 4.95, "with_it": 4.3}, "d_band_centre_of_the_bonded_atoms_when_clean_eV": 1.31, "largest_move_of_a_slab_atom_Å": 0.43, "wavenumbers_cm-1": "175i 82 114 138 172 227 262 317 379 432 460 593 620 675 721 736 755 788 850 859 892 904 910 971 1009 1011 1030 1073 1087 1140 1200 1203 1210 1310 1520 2043 2076 2857 2902 2968 3041 3088", "structure_Å": "Si1 0.00 0.00 1.69; H2 -1.31 -0.48 0.40; H3 0.11 -1.42 2.19; H4 -1.14 0.60 2.49; C5 1.61 0.86 2.25; H6 1.68 0.63 3.33; C7 1.69 2.34 2.08; H8 0.94 3.02 2.47; C9 2.88 2.72 1.55; H10 3.25 3.75 1.50; C11 3.74 1.54 1.19; H12 4.67 1.49 1.79; C13 2.82 0.29 1.46; H14 3.38 -0.46 2.05; Zr(s) -0.23 0.42 -1.11; Si(s) -2.94 0.01 -0.01; Zr(s) 1.83 3.45 -1.01; Si(s) 4.21 1.85 -0.65; Si(s) 2.19 -0.76 -0.19"}}, "notes": ["cyclo[CH(SiH3)CHCHCHCH]* is taken as it lands from the gas, with no full bond from its Si to the slab. A form with one may be much lower, and may be the one in which it lands on another face."], "run_times": ["a search for a fragment's poses with the learned potential PET-MAD (68 atoms): 720 s on 16 vCPUs (AMD EPYC).", "a search for a step's saddles with the learned potential PET-MAD (68 atoms): 1,232 s on 16 vCPUs (Intel Xeon).", "rev-vdW-DF2 search for a saddle and its ends in our DFT code, with the learned potential PET-MAD choosing the steps, 2 runs (68 atoms): 273 to 339 s each on 16 vCPUs (AMD EPYC, Intel Xeon).", "rev-vdW-DF2 relaxation of a slab in our DFT code (54 atoms): 18 s on 16 vCPUs (AMD EPYC).", "rev-vdW-DF2 single point on a slab in our DFT code, with a search for lower electronic states, 3 runs (54 to 68 atoms): 10 to 330 s each on 16 vCPUs (AMD EPYC, Intel Xeon).", "r²SCAN+rVV10 single point on a slab in our DFT code, with a search for lower electronic states, 2 runs (54 to 68 atoms): 110 to 227 s each on 16 vCPUs (AMD EPYC, Intel Xeon).", "optB88-vdW single point on a slab in our DFT code, with a search for lower electronic states, 2 runs (54 to 68 atoms): 60 to 75 s each on 16 vCPUs (Intel Xeon).", "RPBE single point on a slab in our DFT code, with a search for lower electronic states, 2 runs (54 to 68 atoms): 24 to 42 s each on 16 vCPUs (AMD EPYC, Intel Xeon).", "searches for saddles and their ends with a learned potential, and not DFT (68 atoms): 42 s on one shared H100.", "rev-vdW-DF2 force constants of an adsorbate by finite differences in our DFT code, 3 runs (68 atoms): 467 to 662 s each on 16 vCPUs (Intel Xeon)."]}